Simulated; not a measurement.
{"formula": "Sb6O5F8", "space_group": "P1", "property": "spin–orbit splittings at the band edges", "method": {"name": "r²SCAN with spin–orbit coupling", "program": "dft", "known_error": "In our tests on 11 semiconductors with no atom heavier than tellurium, r²SCAN's split-off energies were typically 5% under the measured ones (in Carrier and Wei, arXiv:cond-mat/0403409), while its gaps are usually too narrow, and its spin splittings have had only one test against measurement (Sakano et al., arXiv:1205.3005)."}, "notes": ["The bands, and so the gap, were made self-consistent with spin–orbit coupling, with no atom moved.", "Coordinates of k are in the reciprocal axes of the conventional cell.", "The remaining notes are on the crystal's structure and ground state.", "The gap in r²SCAN+rVV10 is typically 20 to 30% too narrow, by our tests."], "caution": "The crystal's structure or ground state is in some doubt; see the notes after the results.", "structure": {"cell": {"a": 4.159, "b": 5.947, "c": 13.474, "alpha": 95.64, "beta": 103.94, "gamma": 92.73}, "sites": [["Sb", "1a", 0, 0, 0], ["Sb", "1a", 0.0577, 0.3535, 0.4763], ["Sb", "1a", 0.3362, 0.9469, 0.2966], ["Sb", "1a", 0.279, 0.4853, 0.7994], ["Sb", "1a", 0.6414, 0.3181, 0.1546], ["Sb", "1a", 0.6742, -0.0583, 0.6009], ["O", "1a", 0.1163, 0.2091, 0.1385], ["O", "1a", 0.3566, 0.1611, 0.4184], ["O", "1a", 0.5383, 0.0446, 0.0533], ["O", "1a", 0.7124, 0.1352, 0.2745], ["O", "1a", 1.022, 0.142, 0.5746], ["F", "1a", 0.0349, 0.7244, 0.0662], ["F", "1a", 0.4813, 0.4665, 0.5776], ["F", "1a", 0.3682, 0.7958, 0.8611], ["F", "1a", 0.3876, 0.3891, 0.9359], ["F", "1a", 0.6846, 0.7888, 0.39], ["F", "1a", 0.827, 0.5439, 0.8321], ["F", "1a", 0.7499, 0.0992, 0.7391], ["F", "1a", 1.0387, 0.747, 0.6538]], "relaxed_in": "r²SCAN+rVV10", "starting_structure": "a calculated one from the Materials Project"}, "values": {"r²SCAN_gap_without_the_coupling_eV": 3.6, "r²SCAN_gap_with_the_coupling_eV": 3.56, "valence_top_at": "Γ", "conduction_bottom_at": "near k = (0, 0.42, 0)", "valence_spin_splitting_meV": 0, "valence_spin_splitting_coefficient_α_eV_Å": "under 0.05", "conduction_spin_splitting_meV": 32, "conduction_spin_splitting_coefficient_α_eV_Å": 0.2}, "ground_state": {"method": "r²SCAN+rVV10", "program": "dft", "energy_above_hull_meV_per_atom": 56, "magnetic_order": "none"}, "notes_on_the_results": {"notes": ["Without the coupling, neither edge is a threefold level that lies clear of the other bands, so no split-off energy is given.", "Spins at the valence edge: the band's two branches lie within 1 meV of each other. Near Γ they have no splitting that is linear in k, or one with a coefficient under 0.05 eV Å. The fit gives about 0.039, which is too small to be resolved here.", "Spins at the conduction edge: the band's two branches lie 32 meV apart. The edge lies 0.089 Å⁻¹ from the zone-boundary point k = (0, 0.5, 0), where time reversal makes them meet, and 11 meV lower than the band there. Near that point they part by 2αk, with a linear coefficient α of 0.20 eV Å roughly along [0 1 0], 0.11 roughly along [1 0 0], and next to nothing at right angles to both. The spins mix Rashba's pattern with Dresselhaus's. Their component along any one axis makes up at most 76% of their squared length, with each direction of k weighted by its splitting squared. Rashba's pattern makes up 31% of the spins' squared length, with the same weights.", "The remaining notes are on the crystal's structure and ground state.", "The crystal's relaxation moved far from the starting structure.", "Started from a learned potential's guess instead, DFT relaxes the crystal into another form, with space group P1 and 17.78 Å³ per atom, which is 6 meV per atom lower.", "Another structure of this formula, one from the Materials Project in space group P2_1/c, lies 21 meV per atom below the crystal."]}, "run_times": {"this_property": ["r²SCAN single point (19 atoms, 32 k-points): 27 s on 4 vCPUs (Intel Xeon).", "r²SCAN single point (19 atoms, 140 k-points): 19 s on 16 vCPUs (Intel Xeon).", "r²SCAN single point with band energies, 3 runs (19 atoms, 32 k-points): from 10 s (bands at 29 k-points) to 29 s (bands at 140 k-points) on 16 vCPUs (Intel Xeon), summing to 54 s.", "r²SCAN+SOC single point with band energies (19 atoms, 32 k-points, with a search for the band edges over many further k-points): 2.3 min on 16 vCPUs (Intel Xeon).", "Together these used 58 vCPU-minutes."]}}